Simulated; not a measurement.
{"title": "The residual resistivity of CuAl2 (θ phase) with Ir on sites of Cu, 2.9 for each 100 of all its sites, which is 9% of its Cu sites", "composition, at.%": {"Cu": 30.5, "Al": 66.7, "Ir": 2.9}, "the perfect crystal": "CuAl2 (θ phase), I4/mcm (140)", "series": ["The residual resistivity of CuAl2 (θ phase) with Ir on sites of Cu", "The residual resistivity of CuAl2 (θ phase) with defects, about 3 for each 100 of all the crystal's sites", "The residual resistivity of aluminides with Ir on sites of the other element, about 3 for each 100 of all the crystal's sites"], "method": "The Kubo–Greenwood formula, summed by our own script on the levels and velocities of plane-wave PAW DFT in VASP 6.6.1, in r²SCAN, PBEsol and LDA, all on structures that PBEsol relaxed at 400 eV on 2×2×2 k-points. Each method has one self-consistent run on each cell, on 8 other inequivalent k-points, at 400 eV, with a Gaussian smearing of 0.1 eV and the PBE PAW datasets Al, Cu and Ir. The runs have no spin, and no moments were tried. A periodic cell conducts perfectly by itself, so each one's conductivity, as a mean over directions, was summed with an added scattering rate η of 0.1 to 0.5 eV (a Lorentzian's half width), and fitted to 1/(ρ + aη) + cη. The result is the cells' mean ρ, and the extrapolation is our own. The atoms are at rest, so it leaves out phonons, as well as grain boundaries, surfaces, spin–orbit coupling and localisation beyond the cell.", "structures found by": "Three supercells of different shapes each had 70 Cu and 140 Al sites. In each, 6 random Cu atoms were replaced by Ir. Each cell was shaken and relaxed on the learned potential PET-MAD, and PBEsol then relaxed its atoms and its cell. The disorder is frozen in, and wasn't annealed. We didn't calculate whether the crystal would hold so much, or would hold it in this form, so a real film may instead have other defects, clusters or a second phase.", "our tests": "We compared about 680 of our results with about 3 defects for each 100 sites, in PBEsol, with the dilute limit by another method and program, which they needn't match exactly. In hosts with ample carriers, about 530 defects with no spin gave a median of 0.99 times that limit, with four fifths between 0.78 and 1.22 times, and all between 0.3 and 2.5. Another 70 weak scatterers, whose limit is under 5 µΩ·cm, gave 0.8 to 2.3 times, and 34 that were run with spin 0.2 to 1.9. In semimetals and other hosts with few carriers, 46 gave 0.1 to 3.3 times. That leaves out the cases that we call unresolved and ten whose guests lay in another place, and no larger amount was compared. The functionals share these errors, so their spread is no bound on them.", "lab check": "This method narrowly passed its lab check on crystals. r²SCAN (or PBEsol, for three with moments) was off by a factor of 1.32 on average, where our limit for passing is 1.35, against the measured residual resistivities of 21 crystals with 2 to 26% of vacancies or solutes. It gave 0.6 to 1.3 times the measured value, but 3.5 times for one nitride whose perfect crystal is unstable. It put in the right order all ten pairs that differ only in amount, and whose measured values differ by over 20%. None had interstitials or exchanged atoms, and none was of NiAl, TiN, Ru, Mo, Rh or Ir.", "results": {"r²SCAN": {"the residual resistivity, in µΩ·cm": 12.3, "the same from each cell alone, µΩ·cm": [13.5, 11.5, 12.0], "the same from η of 0.2 to 0.6 eV, µΩ·cm": 13.9, "the same for the perfect crystal, which should give zero, µΩ·cm": 0.8, "states at the Fermi level, per eV and atom": 0.32, "the perfect crystal's states there": 0.29}, "PBEsol": {"the residual resistivity, in µΩ·cm": 11.7, "the same from each cell alone, µΩ·cm": [12.8, 11.0, 11.3], "the same from η of 0.2 to 0.6 eV, µΩ·cm": 13.2, "the same for the perfect crystal, which should give zero, µΩ·cm": 0.7, "states at the Fermi level, per eV and atom": 0.34, "the perfect crystal's states there": 0.31}, "LDA": {"the residual resistivity, in µΩ·cm": 11.5, "the same from each cell alone, µΩ·cm": [12.5, 10.8, 11.0], "the same from η of 0.2 to 0.6 eV, µΩ·cm": 13.0, "the same for the perfect crystal, which should give zero, µΩ·cm": 0.7, "states at the Fermi level, per eV and atom": 0.34, "the perfect crystal's states there": 0.31}}, "the methods' range, as % of their mean": 7, "the resistivity over the number of defects for each 100 of all the sites, µΩ·cm": {"r²SCAN": 4.3, "PBEsol": 4.1, "LDA": 4.0}, "each element's rough share of the states at the Fermi level within the atoms' spheres, in r²SCAN, %": {"Cu": 48, "Al": 42, "Ir": 10}, "the relaxed cells, in PBEsol": {"density, g/cm³": 4.88, "the perfect crystal's density, g/cm³": 4.49, "swelling over the perfect crystal with as many sites, % by volume (unsure by 0.5 points or more)": 0.7, "the largest principal strain of any cell against the perfect crystal, at equal volumes, % (unsure by up to 2 points)": 0.6, "rms move of the atoms from their sites, Å": 0.05, "shortest and typical distance from an atom of the first element to the nearest of the second, Å": {"Ir–Ir": [2.68, 4.73], "Ir–Cu": [2.46, 2.51], "Ir–Al": [2.51, 2.54], "Cu–Cu": [2.31, 2.41], "Cu–Al": [2.51, 2.54], "Al–Al": [2.69, 2.71]}}, "the first cell": {"vectors, Å": [[-12.022, -5.992, 4.784], [-6.036, 11.995, -4.832], [-3.05, -9.028, -12.119]], "atoms, Å": [["Al", -17.12, -2.04, -9.74], ["Al", -16.04, -6.96, -7.37], ["Al", -16.04, -5.08, -9.78], ["Al", -17.12, -3.97, -7.38], ["Al", -14.16, 0.92, -12.11], ["Al", -13.01, -3.97, -9.76], ["Al", -13.04, -2.08, -12.14], ["Al", -14.12, -0.98, -9.74], ["Al", -5.08, -8.07, -9.64], ["Al", -10.05, -0.99, -12.13], ["Al", -10.05, 0.92, -14.5], ["Al", -11.11, 2.02, -12.1], ["Al", -14.1, -5.07, -7.33], ["Al", -13.02, -9.96, -4.91], ["Al", -13.02, -8.06, -7.33], ["Al", -14.1, -6.98, -4.88], ["Al", -11.1, -2.05, -9.72], ["Al", -10.01, -6.97, -7.32], ["Al", -10.02, -5.06, -9.74], ["Al", -11.12, -3.97, -7.31], ["Al", -8.12, 0.91, -12.14], ["Al", -7.03, -3.98, -9.68], ["Al", -7.02, -2.08, -12.17], ["Al", -8.11, -0.96, -9.66], ["Al", -8.09, -5.06, -7.27], ["Al", -13.02, 2.03, -9.68], ["Al", -7.01, -8.09, -7.26], ["Al", -8.08, -6.96, -4.83], ["Al", -5.1, -2.08, -9.65], ["Al", -10.02, 5.03, -12.08], ["Al", -3.99, -5.05, -9.67], ["Al", -5.07, -3.98, -7.25], ["Al", -11.1, -8.07, -4.83], ["Al", -16.03, -0.97, -7.33], ["Al", -16.04, 0.92, -9.69], ["Al", -17.12, 2.04, -7.27], ["Al", -14.12, 0.93, -7.27], ["Al", -13.02, -3.95, -4.92], ["Al", -13.02, -2.06, -7.32], ["Al", -14.11, -0.96, -4.93], ["Al", -11.1, 3.95, -9.7], ["Al", -10.03, -0.97, -7.29], ["Al", -10.03, 0.94, -9.7], ["Al", -11.11, 2.03, -7.28], ["Al", -2.08, -5.07, -7.25], ["Al", -7.0, 2.03, -9.65], ["Al", -19.04, -2.05, -7.3], ["Al", -8.12, 5.03, -9.69], ["Al", -11.09, -2.06, -4.88], ["Al", -9.98, -6.96, -2.45], ["Al", -9.98, -5.04, -4.88], ["Al", -11.08, -3.94, -2.47], ["Al", -8.09, 0.92, -7.24], ["Al", -6.99, -3.96, -4.88], ["Al", -6.99, -2.07, -7.25], ["Al", -8.1, -0.98, -4.82], ["Al", -17.12, -2.05, -4.93], ["Al", -4.0, -0.96, -7.24], ["Al", -16.02, -5.07, -4.88], ["Al", -5.11, 2.02, -7.28], ["Al", -5.07, -2.08, -4.81], ["Al", -10.01, 5.04, -7.28], ["Al", -3.98, -5.06, -4.86], ["Al", -5.05, -3.95, -2.44], ["Al", -14.09, -5.04, -2.53], ["Al", -19.04, 2.03, -4.9], ["Al", -13.01, -8.06, -2.49], ["Al", -2.07, -0.96, -4.82], ["Al", -17.13, 3.95, -4.88], ["Al", -16.03, -0.95, -2.52], ["Al", -16.02, 0.94, -4.89], ["Al", -17.11, 2.03, -2.5], ["Al", -8.08, -5.05, -2.45], ["Al", -13.01, 2.04, -4.89], ["Al", -13.01, 3.94, -7.26], ["Al", -14.1, 5.05, -4.88], ["Al", -14.1, 0.94, -2.49], ["Al", -13.0, -3.94, -0.02], ["Al", -13.01, -2.04, -2.52], ["Al", -14.1, -0.95, -0.06], ["Al", -11.1, 3.95, -4.88], ["Al", -10.0, -0.97, -2.45], ["Al", -10.0, 0.94, -4.89], ["Al", -11.11, 2.03, -2.47], ["Al", -8.09, 6.93, -7.25], ["Al", -7.01, 2.05, -4.83], ["Al", -7.02, 3.95, -7.27], ["Al", -8.09, 5.04, -4.87], ["Al", -11.08, -2.05, -0.03], ["Al", -16.02, 5.06, -2.48], ["Al", -10.0, -5.05, -0.03], ["Al", -11.08, -3.95, 2.38], ["Al", -8.1, 0.94, -2.45], ["Al", -6.97, -3.94, -0.04], ["Al", -6.99, -2.07, -2.43], ["Al", -8.08, -0.95, -0.05], ["Al", -5.07, 3.93, -4.85], ["Al", -3.97, -0.98, -2.43], ["Al", -3.97, 0.97, -4.8], ["Al", -5.06, 2.07, -2.41], ["Al", -2.06, 0.96, -2.43], ["Al", -7.0, 8.02, -4.85], ["Al", -6.98, 9.95, -7.24], ["Al", -2.06, -0.97, 0.04], ["Al", -14.07, 6.96, -2.45], ["Al", -12.99, 2.04, -0.12], ["Al", -13.01, 3.96, -2.49], ["Al", -17.14, -3.96, -12.22], ["Al", -5.05, -2.05, -0.04], ["Al", -9.99, 5.05, -2.48], ["Al", -9.99, 6.95, -4.87], ["Al", -11.09, 8.04, -2.45], ["Al", -14.13, -5.07, -12.19], ["Al", -13.05, -10.0, -9.74], ["Al", -9.99, 0.95, -0.09], ["Al", -14.09, -6.97, -9.75], ["Al", -8.07, 6.95, -2.43], ["Al", -6.97, 2.06, -0.1], ["Al", -7.01, 3.96, -2.47], ["Al", -11.12, -3.96, -12.18], ["Al", -17.11, 3.95, -0.06], ["Al", -3.96, 5.05, -2.42], ["Al", -16.02, 0.95, -0.12], ["Al", -8.11, -0.97, -14.57], ["Al", -11.11, -8.08, -9.7], ["Al", -16.05, -0.99, -12.15], ["Al", -10.01, -11.06, -9.73], ["Al", -11.1, -9.97, -7.3], ["Al", -8.11, -5.05, -12.07], ["Al", -7.02, -9.97, -9.73], ["Al", -3.95, 0.94, 0.01], ["Al", -8.11, -6.98, -9.68], ["Al", -17.14, -8.05, -9.78], ["Al", -3.99, -6.96, -12.02], ["Al", -13.0, -2.03, 2.37], ["Al", -5.09, -3.98, -12.06], ["Al", -14.1, -11.05, -7.31], ["Al", -19.02, -3.96, -9.76], ["Al", -19.06, -2.06, -12.1], ["Al", -20.15, -0.96, -9.72], ["Cu", -6.06, -0.03, -10.91], ["Cu", -15.09, -3.04, -10.96], ["Cu", -15.06, -3.0, -8.55], ["Cu", -12.09, -0.03, -13.33], ["Cu", -12.09, -0.02, -10.92], ["Cu", -15.07, -8.98, -6.11], ["Cu", -15.05, -9.02, -3.68], ["Cu", -12.04, -6.03, -6.02], ["Cu", -9.06, -3.0, -10.92], ["Cu", -9.06, -3.02, -8.5], ["Cu", -9.06, -9.0, -5.98], ["Cu", -15.07, 2.98, -8.47], ["Cu", -6.03, -6.02, -8.46], ["Cu", -6.05, -6.02, -6.06], ["Cu", -18.09, 0.0, -8.52], ["Cu", -18.08, -0.01, -6.11], ["Cu", -15.09, -3.05, -6.14], ["Cu", -15.06, -2.99, -3.73], ["Cu", -12.08, -0.01, -8.51], ["Cu", -12.06, -0.02, -6.09], ["Cu", -9.04, 2.95, -10.89], ["Cu", -9.07, 2.99, -8.48], ["Cu", -12.03, -6.0, -3.68], ["Cu", -12.06, -5.99, -1.34], ["Cu", -9.05, -3.0, -6.08], ["Cu", -9.04, -3.01, -3.66], ["Cu", -6.03, -0.01, -5.94], ["Cu", -6.02, -6.01, -3.65], ["Cu", -12.05, 6.0, -6.08], ["Cu", -3.03, -2.99, -6.05], ["Cu", -3.02, -3.04, -3.63], ["Cu", -6.06, 5.98, -8.48], ["Cu", -6.03, 5.97, -6.06], ["Cu", -15.08, 3.0, -6.07], ["Cu", -15.05, 2.98, -3.68], ["Cu", -15.06, -3.02, -1.36], ["Cu", -12.05, 0.0, -3.68], ["Cu", -12.07, -0.03, -1.27], ["Cu", -9.05, 2.98, -6.08], ["Cu", -9.07, 2.99, -3.67], ["Cu", -12.04, -5.97, 3.68], ["Cu", -9.04, -3.02, -1.23], ["Cu", -9.0, -2.98, 1.19], ["Cu", -6.05, -0.02, -3.61], ["Cu", -6.01, 0.0, -1.25], ["Cu", -9.03, 9.0, -6.05], ["Cu", -9.05, 8.99, -3.62], ["Cu", -15.07, 3.01, -1.31], ["Cu", -18.08, -6.02, -11.09], ["Cu", -12.05, 6.0, -3.68], ["Cu", -12.03, 5.99, -1.26], ["Cu", -12.02, 0.05, 1.16], ["Cu", -15.1, -9.05, -8.54], ["Cu", -9.04, 3.0, -1.28], ["Cu", -12.05, -6.04, -11.05], ["Cu", -6.04, 6.01, -3.65], ["Cu", -9.07, -3.05, -13.35], ["Cu", -12.09, -12.05, -8.52], ["Cu", -12.05, -12.0, -6.1], ["Cu", -9.09, -9.01, -11.02], ["Cu", -2.99, 2.98, -1.1], ["Cu", -6.06, -6.03, -10.85], ["Cu", -9.08, 2.95, -15.69], ["Cu", -9.07, 2.99, -13.29], ["Ir", -18.1, -6.02, -8.58], ["Ir", -12.06, -6.01, -8.53], ["Ir", -6.05, -0.03, -8.45], ["Ir", -3.03, 3.02, -3.62], ["Ir", -12.03, -6.0, 1.17], ["Ir", -9.04, -9.04, -8.5]]}, "run_times": ["relaxations with the learned potential PET-MAD, and not DFT, 4 runs (210 atoms): 36 to 43 s each on 4 vCPUs (AMD EPYC).", "PBEsol relaxation, in VASP, 4 runs (210 atoms): 405 to 2,490 s each on 32 vCPUs (AMD EPYC, Intel Xeon).", "r²SCAN single point with optical matrix elements, in VASP, 6 runs (210 atoms): 1,344 to 2,921 s each on 32 vCPUs (AMD EPYC, Intel Xeon).", "PBEsol single point with optical matrix elements, in VASP, 6 runs (210 atoms): 1,110 to 2,544 s each on 32 vCPUs (AMD EPYC, Intel Xeon).", "LDA single point with optical matrix elements, in VASP, 6 runs (210 atoms): 1,163 to 1,854 s each on 32 vCPUs (AMD EPYC)."]}